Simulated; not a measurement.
{"formula": "Ag3CuS2", "space_group": "I4_1/a", "property": "Bader charges", "method": {"name": "r²SCAN, with Bader's analysis of the density", "program": "our DFT code", "known_error": "In our tests on over 100 crystals, our DFT code's and VASP's mean charges of an element differed by 0.01 e in the median, and by about 0.3 e at most, in perchlorates, where our DFT code's match a calculation with all the electrons."}, "notes": ["Sites are numbered by element in the order of the structure's list, and are given only where an element's atoms differ by 0.05 e or more.", "A Bader charge is not an oxidation state: in a salt it's usually smaller, and in an alloy it also counts how the atoms share the space.", "Our own script averages the atoms' charges, and gives any maximum of the density on a bond between two like atoms of a non-metal or metalloid to those atoms.", "The remaining notes are on the crystal's structure and ground state.", "A crystal with this formula and space group has been made, but this one began from another, predicted structure, and needn't have the same arrangement of atoms.", "r²SCAN puts Cu's and Ag's filled d levels too high, so such a compound's gap is typically 0.6 to 1.1 eV too narrow, and can close."], "values": {"mean_charges_e": {"Ag": 0.36, "Cu": 0.39, "S": -0.74}, "charges_of_unlike_sites_e": {"Ag1": 0.41, "Ag2": 0.34}, "mean_basin_volumes_Å3": {"Ag": 19.3, "Cu": 14.2, "S": 21.6}}, "structure": {"origin_choice": 2, "cell": {"a": 9.191, "c": 10.926}, "sites": [["Ag", "8c", 0, 0, 0], ["Ag", "16f", 0.1423, 0.0042, 0.5754], ["Cu", "8e", 0, 0.25, 0.4725], ["S", "16f", 0.0145, 0.4845, 0.7775]], "relaxed_in": "r²SCAN", "starting_structure": "a calculated one from the Alexandria database"}, "ground_state": {"method": "r²SCAN", "program": "our DFT code", "energy_above_hull_meV_per_atom": 13, "magnetic_order": "none"}, "run_times": {"this_property": ["Our DFT code, r²SCAN single point with Bader charges (24 atoms, 96 k-points): 20 s on 16 vCPUs (Intel Xeon)."]}}